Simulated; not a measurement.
{"formula": "BaRhIrCu", "space_group": "R3m", "property": "magnetic moments under pressure", "method": {"name": "r²SCAN, from cells of slightly less and more volume with the shape and atoms relaxed, at 0 K", "program": "dft", "known_error": "In our tests of r²SCAN on three strongly magnetic metals, the net moment's fall with pressure was within 12% of the measured one in two of them, but three times too small in YFe₂, and in 29 crystals whose d ln m/d ln V was 1 or more, another meta-GGA found no magnetic order in half, and typically differed by a factor of two in the rest."}, "notes": ["The values leave out spin–orbit coupling.", "The remaining notes are on the crystal's structure and ground state.", "The magnetic orders were compared without spin–orbit coupling, which is strong on Rh and Ir, and can change which is lowest.", "r²SCAN can give a metal moments that are too large, or that the real one lacks, and can choose the wrong order."], "caution": "The crystal's structure or ground state is in some doubt; see the notes after the results.", "values": {"log_moment_slope_with_log_volume": 1.73, "hydrostatic_bulk_modulus_GPa": 80.7}, "structure": {"cell": {"a": 4.362, "c": 16.522}, "sites": [["Ba", "3a", 0, 0, 0], ["Rh", "3a", 0, 0, 0.1837], ["Ir", "3a", 0, 0, 0.5089], ["Cu", "3a", 0, 0, 0.8163]], "relaxed_in": "r²SCAN", "starting_structure": "a calculated one from the Alexandria database"}, "ground_state": {"method": "r²SCAN", "program": "dft", "energy_above_hull_meV_per_atom": 36, "magnetic_order": "ferromagnetic", "kind_of_order_is_decided_in_this_method": false}, "notes_on_the_results": {"notes": ["With 2% less and more volume (steps of 0.02 in ln V), and the shape and atoms relaxed, in the same magnetic order, the pressure changes by +1.68 and −1.55 GPa, which is a bulk modulus of 80.7 GPa. Each 1% of volume changes a by 0.21% and c by 0.58%.", "The integral of the spin density's size, which is 0.32 μB per atom, changes by −3.49% when squeezed and by +3.45% when stretched, so d ln m/d ln V is 1.73. The net moment changes by −0.026 and +0.027 μB per formula unit.", "The remaining notes are on the crystal's structure and ground state.", "The magnetic order is undecided, since the lowest states are too close to rank with confidence."]}, "run_times": {"this_property": ["r²SCAN relaxation in a fixed cell, 5 runs (4 atoms, 2,560 k-points, spin-polarised): from 26 s (2 steps) to 38 s (3 steps) on 16 vCPUs (AMD EPYC), summing to 2.8 min."]}}